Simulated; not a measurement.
{"formula": "ZrTa2Ga", "space_group": "Cmcm", "property": "orbital make-up of the electronic states", "method": {"name": "r²SCAN, with Löwdin's projections of the states", "program": "our DFT code", "known_error": "In our tests on 61 crystals, our DFT code and VASP agreed within 0.05 eV on a centre and 1 point on a share nine times in ten, but another choice of orbitals often changes a share by 10 to 60% of itself, and typically moves a centre by 0.1 eV, or by 0.3 for an early metal's d and 0.7 for a metal's p."}, "notes": ["Our DFT code projects the states on free atoms' orbitals, made orthogonal by Löwdin's method, and our own script averages over energy, so counts and shares are approximate.", "A shell's centre is the mean energy of the middle 80% of its filled states, over all its element's atoms, and its marks are the means around their 10% and 90% points. Its count includes its share of the bonds, so a formally empty shell has one too.", "Energies are from the Fermi level, and states are counted down to −17 eV. A shell may have gaps between its marks, so its centre is a mean and needn't be a level. Weight in a distant band can pull a mark far out, and the centre too.", "Densities of states are of both spins, and are converged to about 5%, except beside narrow peaks and in dips. Those at the Fermi level are averaged over about 0.1 eV, so beside a steep edge they take in its tail.", "The rest of the states lies in shells that aren't named, such as most elements' outer s, or in no orbital, as between the atoms. Most metals' empty p shells aren't projected on, so their neighbours' counts and shares take in part of that weight.", "These states are calculated without spin–orbit coupling, which would split Ta 5d."], "caution": "The crystal's structure or ground state is in some doubt; see the notes after the results.", "values": {"filled_shells": {"Zr 4d": {"electrons_per_atom": 3.0, "centre_eV": -1.49, "lower_mark_eV": -4.8, "upper_mark_eV": -0.3}, "Ta 5d": {"electrons_per_atom": 4.0, "centre_eV": -1.88, "lower_mark_eV": -4.1, "upper_mark_eV": -0.4}, "Ga 4s": {"electrons_per_atom": 1.1, "centre_eV": -6.61, "lower_mark_eV": -8.0, "upper_mark_eV": -3.1}, "Ga 4p": {"electrons_per_atom": 2.5, "centre_eV": -2.18, "lower_mark_eV": -4.8, "upper_mark_eV": -0.7}}, "states_at_the_fermi_level_per_eV_per_atom": 0.85, "mean_states_per_eV_per_atom_in_ranges_from_the_fermi_level": {"−1.5 to 0 eV": 1.11, "−0.3 to 0 eV": 0.87, "0 to 0.3 eV": 0.84, "0 to 1.5 eV": 0.53}, "shares_at_the_fermi_level_percent": {"Ta 5d": 47, "Zr 4d": 34, "Ga 4p": 9, "Ga 4s": 1, "the rest": 10}, "states_at_the_fermi_level_per_eV_per_atom_of_its_element": {"Zr 4d": 1.15, "Ta 5d": 0.79, "Ga 4s": 0.019, "Ga 4p": 0.3}}, "structure": {"cell": {"a": 3.531, "b": 19.891, "c": 4.273}, "sites": [["Zr", "4c", 0, 0.1949, 0.25], ["Ta", "4c", 0, 0.5633, 0.25], ["Ta", "4c", 0, 0.9458, 0.25], ["Ga", "4c", 0, 0.3385, 0.25]], "relaxed_in": "r²SCAN", "starting_structure": "a calculated one from the Alexandria database"}, "ground_state": {"method": "r²SCAN", "program": "our DFT code", "energy_above_hull_meV_per_atom": 45, "magnetic_order": "none"}, "notes_on_the_results": {"notes": ["Within 1.5 eV of the Fermi level the density of states, per eV and atom and averaged over about 0.1 eV, is highest (1.64) at −1.10 eV. It stays above half of that from −1.93 to +0.23 eV, which reaches beyond those 1.5 eV. Within 1.5 eV of the Fermi level it is lowest (0.32) at +1.00 eV.", "The remaining notes are on the crystal's structure and ground state.", "The crystal's relaxation moved far from the starting structure."]}, "run_times": {"this_property": ["Our DFT code, r²SCAN single point with density of states (8 atoms, 800 k-points, 5,415-point k-mesh for the density of states): 41 s on 16 vCPUs (AMD EPYC)."]}}